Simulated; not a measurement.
{"formula": "AgCoO2", "space_group": "P6_3/mmc", "property": "point defect", "of": {"defect": "C on O's site", "site": ["O", "4f", "1/3", "2/3", 0.1639]}, "method": {"name": "HSE06 supercell at one k-point, with the atoms held where r²SCAN left them after a search in PBEsol, and corrected for its size", "program": "VASP 6.6.1, with our DFT code for the band gap and the permittivities, and pydefect 0.10.1 for the correction"}, "notes": ["Charges from 0 to −2 were calculated, in a supercell of 144 atoms whose images lie 8.6 Å apart. There, at one mean-value k-point, away from Γ, VASP relaxed eleven defect structures with PBEsol, and then, with r²SCAN, the best at each charge that the defect held. A relaxation stops, often at its first step in the second functional, once it is predicted to gain under 4 meV more in the first or 8 meV in the second, and that gain is counted. One that runs out of steps may have up to 50 meV left. The size correction (after Kumagai and Oba) uses a static permittivity of 11.2 to 13.1 by axis. Of two sites it is on the one that is lowest at a charge of −2, by 0.00 eV in PBEsol. Its other charges were started only there, and on another site its levels may differ.", "Each charge's spin was chosen at a k-point that splits degenerate levels, and in PBEsol unless another came close there, so a higher one may be the true one. Only the nearest neighbours are listed, so longer bonds may be left out. The host's Co may turn high-spin beside a defect, which wasn't sought, so lower states may have been missed.", "HSE06 may make the gap of a non-magnetic compound of Co far too wide, as it does pyrite's by over 1 eV, so levels may lie nearer one edge or both than is given.", "The remaining notes are on the crystal's structure and ground state.", "r²SCAN puts Cu's and Ag's filled d levels too high, so such a compound's gap is typically 0.8 to 1.5 eV too narrow, and can close."], "caution": "Some of these results are doubtful; see the notes after them.", "structure": {"cell": {"a": 2.859, "c": 24.565}, "sites": [["Ag", "2a", 0, 0, 0], ["Ag", "2c", "1/3", "2/3", 0.25], ["Co", "4f", "1/3", "2/3", 0.625], ["O", "4e", 0, 0, 0.0861], ["O", "4f", "1/3", "2/3", 0.1639]], "relaxed_in": "r²SCAN", "starting_structure": "a calculated one from the Materials Project"}, "values": {"host_band_gap_eV": 2.76, "stable_charges": [0, -1, -2], "further_charges_may_be_stable": true, "transition_levels": [{"charges": "0/-1", "above_valence_band_eV": 1.29, "below_conduction_band_eV": 1.47}, {"charges": "-1/-2", "above_valence_band_eV": 2.54, "below_conduction_band_eV": 0.21}]}, "ground_state": {"method": "r²SCAN", "program": "our DFT code", "energy_above_hull_meV_per_atom": 0, "magnetic_order": "none"}, "notes_on_the_results": {"notes": ["VASP then ran HSE06 on three of the defect's structures and on the perfect cell, with the atoms held. Those are the states that were stable in r²SCAN or might become so, and the hybrid hasn't tested any other charge. The valence-band top is the perfect cell's highest level, moved by r²SCAN's step from its k-point to the true top, and the gap of 2.8 eV is HSE06's by our DFT code.", "As the Fermi level rises through the gap, the defect's charge goes from 0 to −1, then −2. (0/−1) lies 1.29 eV above the valence-band top and 1.47 eV below the conduction-band bottom. (−1/−2) lies 2.54 eV above the valence-band top and 0.21 eV below the conduction-band bottom. No positive state was found to be stable in the gap.", "Counting from the valence-band top, the study from r²SCAN's energies, in the same gap, has (0/−1) at 1.71 eV; (−1/−2) at 2.31 eV.", "At a charge of −2, it has 3 Co at 1.88 Å and 1 Ag at 2.05 Å, where O had 3 Co at 1.91 Å and 1 Ag at 2.12 Å. At a charge of −1, with one unpaired electron and 76% of the atoms' spin on two Co and one C, it has 3 Co at 1.85 to 1.96 Å and 1 Ag at 2.04 Å, where O had 3 Co at 1.91 Å and 1 Ag at 2.12 Å. At a charge of 0, with two unpaired electrons and 84% of the atoms' spin on three Co and one C, it has 3 Co at 1.91 Å and 1 Ag at 2.01 Å, where O had 3 Co at 1.91 Å and 1 Ag at 2.12 Å.", "At a charge of 0, HSE06 leaves a force of 1.1 eV/Å, net of any in the perfect cell, on an atom, so that state might gain up to some tenths of an eV by relaxing.", "No run was made at a positive charge, since the search stops where PBEsol shows no level of the defect's own for more holes, so such a state isn't ruled out. That near the conduction-band bottom, and at so high a charge, (−1/−2) may not lie in the gap at all, given the error of the correction for the cell's size. Not every starting structure settled in the search for a distortion that traps a hole at a charge of −2, so a lower state at a charge of −1 may have been missed."], "on_the_method": {"known_error": "Only two deep acceptors' levels were checked, which were 0.06 and 0.13 eV deeper than measured."}}, "run_times": {"this_property": ["Our DFT code, r²SCAN single point (16 atoms, 64 k-points): 5 s on 4 vCPUs (AMD EPYC).", "Our DFT code, HSE06 single point with band energies (16 atoms, 200 k-points, bands at 4 k-points): 2.2 min on 16 vCPUs (Intel Xeon).", "Our DFT code, r²SCAN single point with band energies (16 atoms, 200 k-points, bands at 4 k-points): 9 s on 4 vCPUs (AMD EPYC).", "Our DFT code, r²SCAN DFPT Γ-point phonons, permittivity and Born charges with their ground state (16 atoms, 242 k-points, further k-points of its own for the field's response): 3.3 min on 16 vCPUs (Intel Xeon).", "pydefect, finite-size charge corrections, 10 runs: 2 to 3 s each on 4 vCPUs, summing to 26 s.", "Its runs, timed or not, include those on the perfect crystal, and the semilocal search for the defect's structures."]}}